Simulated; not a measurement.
{"formula": "Hf2ON2", "space_group": "P1", "property": "point defect", "of": {"defect": "Tb on Hf's site", "site": ["Hf", "1a", 0.5329, 0.755, 0.7152]}, "method": {"name": "HSE06 supercell at one k-point, with the atoms held where r²SCAN left them after a search in PBEsol, and corrected for its size, with the 4f electrons of Tb held in the core, as many as Tb³⁺ has", "program": "VASP 6.6.1, with our DFT code for the band gap and the permittivities, and pydefect 0.10.1 for the correction", "known_error": "This sort of defect wasn't checked systematically, but donors' levels deeper than 0.1 eV were 0.3 eV from measured ones on average, and anion vacancies' 0.5 eV; any level at which the 4f shell of Tb gains or loses an electron is missing, and so is any charge that needs one."}, "notes": ["The 4f electrons of Tb are held in the core, so any band edge, level or trapping that they would bring is left out.", "Only the nearest neighbours are listed, so longer bonds may be left out.", "The remaining notes are on the crystal's structure and ground state.", "The gap in r²SCAN is typically 20 to 30% too narrow, by our tests."], "caution": "Some of these results are doubtful; see the notes after them.", "values": {"host_band_gap_eV": 3.17, "stable_charges": null, "transition_levels": [{"charges": "0/-1", "above_valence_band_eV": null, "below_conduction_band_eV": null}]}, "structure": {"cell": {"a": 8.689, "b": 8.705, "c": 8.704, "alpha": 109.6, "beta": 109.45, "gamma": 109.24}, "sites": [["Hf", "1a", 0, 0, 0], ["Hf", "1a", 0.0036, 0.509, 0.5024], ["Hf", "1a", 0.0485, 0.2622, 0.7332], ["Hf", "1a", 0.2193, 0.4714, 0.1884], ["Hf", "1a", 0.2426, 0.21, 0.4716], ["Hf", "1a", 0.2614, 0.7278, 0.9696], ["Hf", "1a", 0.2842, 0.9717, 0.7633], ["Hf", "1a", 0.4716, 0.1842, 0.2251], ["Hf", "1a", 0.4976, 0.427, 0.9391], ["Hf", "1a", 0.5028, 0.9376, 0.4332], ["Hf", "1a", 0.5329, 0.755, 0.7152], ["Hf", "1a", 0.7135, 0.4679, 0.6879], ["Hf", "1a", 0.7543, 0.712, 0.4826], ["Hf", "1a", 0.7638, 0.2411, 0.983], ["Hf", "1a", 0.7929, 0.9817, 0.2628], ["Hf", "1a", 0.966, 0.6921, 0.2267], ["O", "1a", 0.2181, 0.737, 0.2147], ["O", "1a", 0.2675, 0.2728, 0.2509], ["O", "1a", 0.4764, 0.4942, 0.7071], ["O", "1a", 0.5198, 0.995, 0.7045], ["O", "1a", 0.7063, 0.6915, 0.2039], ["O", "1a", 0.7351, 0.9845, 0.0087], ["O", "1a", 0.7841, 0.9939, 0.5165], ["O", "1a", 0.9798, 0.4867, 0.7519], ["N", "1a", 0.0088, 0.2545, 0.4631], ["N", "1a", 0.023, 0.7732, 0.5079], ["N", "1a", 0.0232, 0.9498, 0.2317], ["N", "1a", 0.2067, 0.9504, 0.9643], ["N", "1a", 0.2442, 0.1803, 0.7019], ["N", "1a", 0.2885, 0.71, 0.7361], ["N", "1a", 0.2988, 0.4987, 0.9874], ["N", "1a", 0.4777, 0.6789, 0.4401], ["N", "1a", 0.4879, 0.1847, 0.4888], ["N", "1a", 0.5248, 0.9567, 0.2013], ["N", "1a", 0.5279, 0.2348, 0.0209], ["N", "1a", 0.7202, 0.4496, 0.4306], ["N", "1a", 0.7634, 0.4649, 0.9413], ["N", "1a", 0.7921, 0.7531, 0.7483], ["N", "1a", 0.9758, 0.2032, 0.9232], ["N", "1a", 0.9959, 0.4529, 0.2464]], "relaxed_in": "r²SCAN", "starting_structure": "a calculated one from the Materials Project"}, "ground_state": {"method": "r²SCAN", "program": "our DFT code", "energy_above_hull_meV_per_atom": 0, "magnetic_order": "none"}, "notes_on_the_results": {"notes": ["Charges from +1 to −1 were calculated, in a supercell of 80 atoms whose images lie 10.0 Å apart. There, at one mean-value k-point, away from Γ, VASP relaxed twelve defect structures with PBEsol, and then, with r²SCAN, the best at each charge that the defect held. A relaxation stops, often at its first step in the second functional, once it is predicted to gain under 4 meV more in the first or 8 meV in the second, and that gain is counted. One that runs out of steps may have up to 50 meV left. The size correction (after Kumagai and Oba) uses a static permittivity of 23 to 25 by axis. Of three sites it is on the one that is lowest at a charge of −1, by 0.09 and 0.38 eV in PBEsol. Its other charges were started only there, and on another site its levels may differ. Of the 16 sites that Hf has, only three were calculated.", "VASP then ran HSE06 on two of the defect's structures and on the perfect cell, with the atoms held. Those are the states that were stable in r²SCAN or might become so, and the hybrid hasn't tested any other charge. The valence-band top is the perfect cell's highest level, moved by r²SCAN's step from its k-point to the true top, and the gap of 3.2 eV is HSE06's by our DFT code. These values leave out spin–orbit coupling, which hardly changes the ground state's gap.", "The study in r²SCAN has these doubts. A hole traps itself beside it by 0.30 eV, and in the perfect crystal by perhaps 0.23 eV, so the defect hardly binds it, and the energy and levels at a charge of 0 aren't counted. The hybrid ran only on its structures, so a level beside a charge of 0 isn't settled here either.", "As the Fermi level rises through the gap, the defect's charge seems to go from 0 to −1. (0/−1) isn't settled, and came out 0.27 eV above the valence-band top and 2.90 eV below the conduction-band bottom. No positive state was found to be stable in the gap (but no starting structure put a second hole into the first one's distortion).", "Counting from the valence-band top, the study from r²SCAN's energies, in the same gap, has (0/−1) at 0.30 eV. That study's energy at a charge of 0 isn't plain r²SCAN's, whose self-interaction tends to spread a carrier. The trapped hole's energy is taken from its orbital, as calculated in the same structure without that carrier. Not all of that study's levels are settled.", "At a charge of −1, it has 3 N at 2.23 to 2.32 Å and 3 O at 2.24 to 2.33 Å, where Hf had 3 N at 2.09 to 2.18 Å and 3 O at 2.13 to 2.21 Å. At a charge of 0, with one unpaired electron and 41% of the atoms' spin on one N, it has 3 O at 2.22 to 2.33 Å and 3 N at 2.22 to 2.33 Å, where Hf had 3 N at 2.09 to 2.18 Å and 3 O at 2.13 to 2.21 Å.", "HSE06 often makes so wide a gap too narrow, by a few tenths of an eV or, in the widest, by over 2 eV, so levels may lie further from one edge or both than is given, and one just inside the true gap may be missed.", "Another form of this crystal is 2 meV per atom lower, so this one may be unstable to a distortion that this supercell can't hold."]}, "run_times": {"this_property": ["Our DFT code, r²SCAN single point (40 atoms, 3×3×3 k-mesh): 23 s on 16 vCPUs (AMD EPYC).", "Our DFT code, HSE06 single point with band energies (40 atoms, 3×3×3 k-mesh, bands at 1 k-point): 13 min on 32 vCPUs (Intel Xeon).", "Our DFT code, r²SCAN single point with band energies (40 atoms, 48 k-points, bands at 4 k-points): 51 s on 16 vCPUs (AMD EPYC).", "Our DFT code, r²SCAN DFPT Γ-point phonons, permittivity and Born charges with their ground state (40 atoms, 3×3×3 k-mesh, further k-points of its own for the field's response): 11 min on 16 vCPUs (AMD EPYC).", "pydefect, finite-size charge corrections, 19 runs: 2 to 4 s each on 4 vCPUs, summing to 45 s.", "Its runs, timed or not, include those on the perfect crystal, and the semilocal search for the defect's structures."]}}